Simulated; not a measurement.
{"formula": "SrMg2Au", "space_group": "Cmcm", "property": "phonon spectrum", "method": {"name": "harmonic phonons by finite displacements in r²SCAN", "program": "The DFT code for the forces and phonopy 4.13 for the interpolation, with our own scripts for the force constants and sums", "known_error": "In our tests on crystals that r²SCAN makes metals without moments, the entropy at 298 K was typically 2% from the measured one and at worst 13% too low (13 crystals), the highest optical frequency at Γ, without any longitudinal shift, typically 4% and at worst 14% (14), and the zone's boundary wasn't tested."}, "notes": ["The force constants are from frozen waves at 14 distinct wavevectors, on a superlattice that is at least 16 Å across.", "The electrons are smeared by 0.15 eV, which weakens any anomaly that comes from the Fermi surface.", "The sums over the modes are given whether or not the crystal survives to each temperature, and leave out anharmonicity, thermal expansion and the electrons' part.", "The k-points can move a metal's low modes far: in our tests a denser mesh raised one by half in one metal, and made a large imaginary one real in another.", "An instability that the Fermi surface causes between the calculated wavevectors could be missed, as could a weak one to a uniform strain.", "The Debye temperature is that of a Debye spectrum with the same mean frequency, and can lie far from the usual one, which rests on the sound waves.", "The dispersion's lines are in the reciprocal axes of the conventional cell, and run from Γ up to the wave that doubles the primitive cell. A point with * is interpolated, which is least sure for the lowest branches, and can make a real mode imaginary.", "Wavevectors q are in the reciprocal axes of the conventional cell. After ≡ comes the shortest equivalent one.", "The values leave out spin–orbit coupling."], "structure": {"cell": {"a": 4.43, "b": 11.314, "c": 8.362}, "sites": [["Sr", "4c", 0, 0.0523, 0.25], ["Mg", "8f", 0, 0.3355, 0.0589], ["Au", "4c", 0, 0.7701, 0.25]], "relaxed_in": "r²SCAN", "starting_structure": "a calculated one from the Materials Cloud three-dimensional crystals database, as copied in the data set Massive Atomic Diversity"}, "values": {"has_imaginary_modes": false, "highest_frequency_cm-1": 246, "optical_frequencies_at_gamma_cm-1": [53, 67, 74, 76, 91, 92, 92, 105, 109, 146, 161, 167, 174, 182, 184, 190, 213, 232, 234, 238, 241], "frequencies_at_zone_boundary_cm-1": {"q = (0, 0, 1/2)": [35, 35, 47, 47, 61, 61, 80, 80, 91, 91, 107, 107, 156, 156, 169, 169, 179, 179, 206, 206, 236, 236, 237, 237], "q = (1, 0, 0) ≡ (0, 1, 0)": [40, 48, 65, 66, 66, 68, 68, 78, 79, 88, 106, 117, 135, 142, 179, 184, 185, 190, 193, 220, 231, 236, 237, 238], "q = (1/2, 1/2, 0)": [54, 57, 60, 61, 75, 75, 76, 88, 91, 96, 105, 106, 143, 146, 156, 160, 181, 185, 214, 216, 224, 224, 241, 241], "q = (1/2, 1/2, 1/2)": [57, 57, 62, 62, 78, 78, 80, 80, 92, 92, 106, 106, 144, 144, 157, 157, 188, 188, 208, 208, 227, 227, 240, 240], "q = (1, 0, 1/2) ≡ (0, 1, 1/2)": [60, 60, 60, 60, 60, 60, 75, 75, 83, 83, 114, 114, 136, 136, 181, 181, 184, 184, 208, 208, 233, 233, 238, 238]}, "dispersion_cm-1": {"(ζ, 0, 0)": {"ζ = 0": [0, 0, 0, 53, 67, 74, 76, 91, 92, 92, 105, 109, 146, 161, 167, 174, 182, 184, 191, 213, 232, 234, 238, 241], "ζ = 1/4*": [38, 44, 56, 57, 69, 70, 72, 89, 89, 92, 106, 106, 153, 153, 160, 163, 175, 188, 199, 221, 226, 230, 239, 245], "ζ = 1/2": [57, 57, 60, 60, 74, 76, 77, 84, 88, 96, 107, 108, 139, 153, 156, 156, 183, 184, 209, 219, 224, 224, 239, 243], "ζ = 3/4*": [51, 54, 57, 66, 67, 71, 78, 80, 85, 93, 107, 112, 137, 143, 167, 171, 181, 189, 207, 220, 225, 228, 239, 243], "ζ = 1": [40, 48, 65, 66, 66, 68, 68, 78, 79, 88, 106, 117, 135, 142, 179, 184, 185, 190, 193, 220, 231, 236, 237, 238]}, "(0, ζ, 0)": {"ζ = 0": [0, 0, 0, 53, 67, 74, 76, 91, 92, 92, 105, 109, 146, 161, 167, 174, 182, 184, 191, 213, 232, 234, 238, 241], "ζ = 1/4*": [13, 16, 23, 55, 67, 72, 76, 89, 89, 92, 104, 109, 142, 163, 168, 176, 184, 184, 190, 214, 232, 234, 238, 241], "ζ = 1/2": [26, 31, 45, 61, 68, 69, 76, 82, 85, 91, 101, 110, 139, 154, 175, 180, 184, 188, 190, 216, 232, 233, 237, 241], "ζ = 3/4*": [36, 43, 60, 66, 66, 68, 71, 79, 81, 89, 103, 113, 141, 143, 179, 183, 185, 190, 192, 219, 232, 234, 237, 240], "ζ = 1": [40, 48, 65, 66, 66, 68, 68, 78, 79, 88, 106, 117, 135, 142, 179, 184, 185, 190, 193, 220, 231, 236, 237, 238]}, "(0, 0, ζ)": {"ζ = 0": [0, 0, 0, 53, 67, 74, 76, 91, 92, 92, 105, 109, 146, 161, 167, 174, 182, 184, 191, 213, 232, 234, 238, 241], "ζ = 1/8*": [9, 13, 18, 52, 65, 74, 75, 90, 92, 92, 105, 109, 147, 162, 166, 174, 180, 184, 193, 213, 233, 234, 237, 241], "ζ = 1/4*": [19, 25, 34, 50, 62, 72, 75, 88, 92, 92, 106, 108, 149, 163, 164, 176, 176, 183, 197, 211, 234, 235, 237, 240], "ζ = 3/8*": [27, 37, 41, 52, 56, 68, 77, 85, 91, 91, 106, 107, 153, 160, 166, 172, 177, 181, 202, 209, 235, 235, 236, 238], "ζ = 1/2": [35, 35, 47, 47, 61, 61, 80, 80, 91, 91, 107, 107, 156, 156, 169, 169, 179, 179, 206, 206, 236, 236, 237, 237]}}, "density_of_states": {"bin_width_cm-1": 20, "percent_of_modes": [0, 2, 11, 17, 12, 8, 1, 9, 7, 9, 7, 13, 4]}, "mean_frequency_cm-1": 135, "mean_frequency_by_element_cm-1": {"Sr": 95, "Mg": 190, "Au": 67}, "debye_temperature_of_the_mean_frequency_K": 260, "widest_gap_cm-1": 18, "branch_groups": [{"branches": 12, "range_cm-1": [0, 117], "kinetic_energy_percent": {"Au": 49, "Sr": 45}}, {"branches": 12, "range_cm-1": [135, 246], "kinetic_energy_percent": {"Mg": 94}}], "zero_point_energy_meV_per_atom": 25.2, "vibrational_free_energy_meV_per_atom": {"50 K": 24, "100 K": 18, "200 K": -6, "298 K": -42, "600 K": -195, "1000 K": -459}, "vibrational_entropy_J_per_K_mol_atoms": {"50 K": 6.1, "100 K": 15.9, "200 K": 30.3, "298 K": 39.6, "600 K": 56.6, "1000 K": 69.3}, "isochoric_heat_capacity_J_per_K_mol_atoms": {"50 K": 10.2, "100 K": 18.0, "200 K": 22.7, "298 K": 23.9, "600 K": 24.7, "1000 K": 24.8}, "isochoric_specific_heat_at_298_K_J_per_g_K": 0.287, "mean_on_site_force_constant_N_per_m": {"Sr": 52, "Mg": 54, "Au": 61}, "rms_displacement_along_one_axis_at_298_K_Å": {"Sr": 0.116, "Mg": 0.119, "Au": 0.109}, "rms_displacement_along_one_axis_at_0_K_Å": {"Sr": 0.047, "Mg": 0.064, "Au": 0.038}, "rms_displacement_by_axis_at_298_K_Å": {"Sr": {"a": 0.117, "b": 0.106, "c": 0.125}, "Mg": {"a": 0.114, "b": 0.133, "c": 0.109}, "Au": {"a": 0.104, "b": 0.113, "c": 0.109}}}, "ground_state": {"method": "r²SCAN", "program": "dft", "energy_above_hull_meV_per_atom": 0, "magnetic_order": "none"}, "notes_on_the_results": {"notes": ["The zone's boundary is listed only where a wave doubles the cell. The softest mode there has 68% of its kinetic energy on Au, 22% on Sr and 10% on Mg, and moves the atoms mostly along b. Au moves furthest."]}, "run_times": {"this_property": ["r²SCAN single point, 75 runs: from 21 s (8 atoms, 512 k-points) to 3.5 min (32 atoms, 128 k-points) on 16 vCPUs, summing to 2.0 h.", "phonopy, phonon spectrum and thermal properties from given force constants (8 atoms): 2 s on 4 vCPUs (AMD EPYC).", "phonopy, phonon density of states from given force constants (8 atoms): 2 s on 4 vCPUs (AMD EPYC).", "phonopy, phonon dispersion from given force constants (8 atoms): 2 s on 4 vCPUs (AMD EPYC).", "Together these used 31 vCPU-hours."]}}